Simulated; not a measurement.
{"molecule": "ScCl2(NiPr2)", "what": "How dichloro(diisopropylamido)scandium ionises, takes up an electron and breaks into ions, in the gas", "formula": "C6H14Cl2NSc", "ligands": {"NiPr2": "diisopropylamido"}, "about": "Each species is calculated as one molecule in vacuum, in its lowest form found. Molecules are chosen to fill series, and some have never been made.", "note": "ScCl2(NiPr2) has 2 further Sc–C contacts at a bonding distance (2.78, 2.79 Å).", "series": ["The ions of MCl2(NiPr2), in the gas", "The ions of ScCl2X, in the gas", "Ions by the loss of Cl from MCl2(NiPr2), in the gas", "Ions by the loss of Cl from ScCl2X, in the gas", "Ions by the loss of NiPr2 from MCl2(NiPr2), in the gas", "Ions by the loss of X from ScCl2X, in the gas"], "method": {"program": "PySCF 2.15.1, with density fitting. Our own code converges most of its orbitals, by direct minimisation, moves the atoms, and does some of its sums in a faster order.", "structures": "Relaxed in ωB97X-D3(BJ) and def2-TZVP (def2-SVP on C and H past 12 atoms), with core potentials beyond Kr, and with diffuse s and p functions for an anion. Differences of its forces gave the harmonic vibrations. Hirshfeld's charges and spins rest on spherical, spin-restricted Hartree–Fock atoms in their ground configurations, with fractional fillings.", "search": "A neutral's shapes, conformers and spins were searched with the learned potential OrbMol-v2, and then with DFT. Each ion was relaxed in its likely spins, first in def2-SVP, from the neutral's structure, from forms that the potential proposed and, with up to 8 atoms, from stretched and bent ones. NiPr2⁺ also started with a hydrogen moved on to the radical's N, O or S. An ion is given in the lowest form that any start reached, even if its bonds changed. Other isomers weren't searched for, and may lie lower. For ScCl(NiPr2)⁺, a low form with other bonds that the search had passed over was then tried in ωB97M-V. Whatever its spin, such a further form is given only if, with the shared terms, it's over 0.05 eV below the first in ωB97M-V, and below it in another functional too.", "energies": "Differences of single points on those structures, with all electrons and scalar relativity (X2C), in x2c-TZVPPall with diffuse s, p and d functions (on H, x2c-TZVPall with a diffuse s). Each electronic state is the lowest found in ωB97X-D3(BJ), and the other methods start from it. Open shells are unrestricted, and so is a singlet where that was found to lower it. The main method is ωB97M-V, whose VV10 term is added after convergence, and B2GP-PLYP is a double hybrid. Each species has the spin that is lowest in ωB97M-V, unless all three other functionals put another lower. PBE0, and r²SCAN more so, tend to spread a hole or an extra electron too widely, which makes such ions too stable. An anion counts only if it holds its electron, in ωB97M-V and at its own structure, since the energy of one that doesn't depends on the basis.", "shared_terms": "Every method's value includes the same spin–orbit shift, from two-component X2C with Boettger's screening, in a split-valence basis, with 30% exact and 70% non-collinear Slater exchange, whose spin part is scaled where a transition metal's spin would otherwise change. In tests that scaling itself lowered a state by up to 0.14 eV (2% of an ionisation energy), and which states had it isn't recorded. The shift can also miss much of a degenerate level's lowering, which matters most in small radicals of heavy metals. Adiabatic values and thresholds are for 0 K, with the same unscaled zero-point energies. Vertical ones have none. An affinity is positive where the anion lies below the neutral.", "neutrals_whose_search_was_refined_in_PBE0-D3(BJ)_in_dft": ["ScCl2(NiPr2)", "ScCl2", "NiPr2"]}, "checks_against_measurements": ["On 24 measured vertical ionisation energies of transition metals' compounds (d⁰ and d¹⁰ halides and oxides, metallocenes and two carbonyls), ωB97M-V is off by a mean of 0.22 eV (2.3%), which passes the limit of 5% that was set beforehand, as do its trends. It had no case like this one, so this counts as unchecked.", "On 23 measured adiabatic ionisation energies of transition metals' compounds (small oxides, carbonyls, Cp compounds and three monofluorides), ωB97M-V is off by a mean of 0.22 eV (2.9%), which passes the limit of 5% that was set beforehand, as do its trends. It had no case like this one, so this counts as unchecked.", "On 36 measured adiabatic electron affinities of transition metals' compounds (mostly oxides and carbonyls, with only two halides), ωB97M-V is off by a mean of 0.20 eV (9.8%), which passes the limit of 12% that was set beforehand, as do its trends. It had no case like this one, so this counts as unchecked.", "On 14 measured vertical detachment energies (two thirds of them of metal halides' closed-shell anions), ωB97M-V is off by a mean of 0.13 eV (2.7%), but that is too few to judge. It gave no value for 1 more. Its mean signed error is -2.0%, and its largest is 0.22 eV. Its differences between related molecules are 17% off, and 5 of the 5 that are clearly not zero have the right sign. The other methods' mean errors are PBE0-D3(BJ) 11.1% on 14, r²SCAN-D4 15.0% on 14, B2GP-PLYP-D3(BJ) 5.4% on 14, CCSD(T) 1.2% on 14.", "On 16 measured thresholds of dissociative ionisation (of halomethanes, three hydrides and three carbonyls), ωB97M-V is off by a mean of 0.25 eV (2.1%), which passes the limit of 3% that was set beforehand, as do its trends. It had no case like this one, so this counts as unchecked.", "Vertical affinities and the other thresholds have no check of their own."], "check_of_the_search": "120 of these molecules, of up to 25 atoms, were drawn at random and calculated again from other starts, with twice the search. Of 63 main-group ones, 59 kept their ionisation energies and adiabatic affinity within 0.05 eV (about 0.5% of an ionisation energy), and in 1 a value changed by over 0.2 eV or only one search found the ion. Of 57 with a transition metal, 54 kept their ionisation energies and adiabatic affinity within 0.05 eV (about 0.5% of an ionisation energy), and in none a value changed by over 0.2 eV or only one search found the ion.", "check_in_a_second_code": "Psi4 1.11 repeated ωB97M-V's single points for 56 small molecules drawn at random, from its own first guess and with no search for the electronic state. Of 99 adiabatic ionisation energies and affinities, 88 agree within 0.02 eV (about 0.2% of an ionisation energy, or 1% of an affinity), and 9 differ by over 0.1 eV. In 8 of those Psi4's total energies are the higher, as they would be if it stopped in a higher state. The median difference is 0.3 meV. ", "ionisation": {"vertical_ionisation_energy": {"eV": {"ωB97M-V": 8.23, "PBE0-D3(BJ)": 8.05, "r²SCAN-D4": 7.95, "B2GP-PLYP-D3(BJ)": 8.26}, "agreement": "They agree on its sign, and span 0.31 eV (4% of ωB97M-V's).", "of_which_eV": {"spin–orbit": 0.0}}, "adiabatic_ionisation_energy": {"eV": {"ωB97M-V": 7.74, "PBE0-D3(BJ)": 7.6, "r²SCAN-D4": 7.53, "B2GP-PLYP-D3(BJ)": 7.77}, "agreement": "They agree on its sign, and span 0.24 eV (3% of ωB97M-V's).", "of_which_eV": {"zero-point": -0.03, "spin–orbit": 0.0}}, "the_ion's_relaxation_from_the_neutral's_structure_in_ωB97M-V_eV": -0.47, "the_orbital_that_is_emptied_in_ωB97M-V": {"percent_on": {"N 2p": 67, "H 1s": 9, "C 2p": 8, "Sc 3d": 6, "Cl 3p": 4}, "rms_radius_Å": 1.7, "without_that_electron_it_is_a": "doublet"}}, "attachment": {"vertical_electron_affinity": {"eV": {"ωB97M-V": 0.11, "PBE0-D3(BJ)": 0.23, "r²SCAN-D4": 0.28, "B2GP-PLYP-D3(BJ)": -0.04}, "agreement": "They leave its sign open, as one is within 0.05 eV of zero, and span 0.32 eV (291% of ωB97M-V's).", "of_which_eV": {"spin–orbit": 0.0}}, "adiabatic_electron_affinity": {"eV": {"ωB97M-V": 1.01, "PBE0-D3(BJ)": 0.96, "r²SCAN-D4": 0.98, "B2GP-PLYP-D3(BJ)": 0.84}, "agreement": "They agree on its sign, and span 0.17 eV (17% of ωB97M-V's).", "of_which_eV": {"zero-point": 0.04, "spin–orbit": 0.0}}, "anion's_vertical_detachment_energy": {"eV": {"ωB97M-V": 1.37, "PBE0-D3(BJ)": 1.35, "r²SCAN-D4": 1.32, "B2GP-PLYP-D3(BJ)": 1.21}, "agreement": "They agree on its sign, and span 0.16 eV (12% of ωB97M-V's).", "of_which_eV": {"spin–orbit": 0.0}}, "the_ion's_relaxation_from_the_neutral's_structure_in_ωB97M-V_eV": -0.86, "the_extra_electron's_orbital_in_the_relaxed_anion_in_ωB97M-V": {"percent_on": {"Sc 3d": 60, "Sc 4s": 25, "beyond the free atoms' filled and partly filled shells": 15}, "rms_radius_Å": 1.6, "without_that_electron_it_is_a": "singlet"}}, "breaking": {"a_threshold_is": "The least energy that an electron has to bring, for two parts at rest in their lowest forms. An ion can appear later than that, since no barrier or rate of breaking is calculated, and attachment happens only at the molecule's resonances, which aren't calculated either. A negative threshold means that the step gives out energy. To break a bond into neutrals or an ion pair, an electron usually has to excite the molecule first, which can take several eV more than the energy given. Only the breaks that are listed were calculated, and another, such as one within a ligand or the loss of H2 or HX, may need less.", "breaks": [{"parts": [{"species": "ScCl(NiPr2)", "name": "chloro(diisopropylamido)scandium", "spins": {"ScCl(NiPr2)": "doublet", "ScCl(NiPr2)⁺": "singlet", "ScCl(NiPr2)⁻": "singlet"}, "in_ωB97M-V_eV": {"adiabatic ionisation energy, to ScCl(NiPr2)⁺ (rearranged)": 5.62, "adiabatic electron affinity, to ScCl(NiPr2)⁻ (rearranged)": 0.79}, "notes": ["ScCl(NiPr2) has 1 further Sc–C contact at a bonding distance (2.53 Å).", "ScCl(NiPr2)⁺ has 1 new Sc–C contact at a bonding distance (2.67 Å).", "In ωB97M-V a singlet form of ScCl(NiPr2)⁺ with the neutral's bonds lies 0.03 eV higher at 0 K, and gives an ionisation energy of 5.65 eV.", "ScCl(NiPr2)⁻ has 1 stretched or broken Sc–C bond (3.90 Å).", "In the search's def2-SVP, the lowest form with the neutral's bonds is a singlet 0.1 eV higher, which may not be a minimum."]}, {"species": "Cl", "name": "chlorine atom", "spins": {"Cl": "doublet", "Cl⁺": "triplet", "Cl⁻": "singlet"}, "in_ωB97M-V_eV": {"adiabatic ionisation energy": 12.99, "adiabatic electron affinity": 3.59}}], "thresholds": [{"bond dissociation energy at 0 K": "ScCl2(NiPr2) → ScCl(NiPr2) + Cl", "eV": {"ωB97M-V": 5.37, "PBE0-D3(BJ)": 5.32, "r²SCAN-D4": 5.37, "B2GP-PLYP-D3(BJ)": 5.48}, "agreement": "They agree on its sign, and span 0.16 eV (3% of ωB97M-V's).", "of_which_eV": {"zero-point": -0.04, "spin–orbit": -0.04}}, {"dissociative ionisation": "e⁻ + ScCl2(NiPr2) → ScCl(NiPr2)⁺ (rearranged) + Cl + 2 e⁻", "eV": {"ωB97M-V": 10.99, "PBE0-D3(BJ)": 10.89, "r²SCAN-D4": 10.92, "B2GP-PLYP-D3(BJ)": 11.0}, "agreement": "They agree on its sign, and span 0.11 eV (1% of ωB97M-V's).", "of_which_eV": {"zero-point": -0.03, "spin–orbit": -0.04}, "dissociation_energy_of_ScCl2(NiPr2)⁺_into_these_in_ωB97M-V_eV": 3.25}, {"dissociative ionisation": "e⁻ + ScCl2(NiPr2) → ScCl(NiPr2) + Cl⁺ + 2 e⁻", "eV": {"ωB97M-V": 18.35, "PBE0-D3(BJ)": 18.29, "r²SCAN-D4": 18.39, "B2GP-PLYP-D3(BJ)": 18.37}, "agreement": "They agree on its sign, and span 0.10 eV (1% of ωB97M-V's).", "of_which_eV": {"zero-point": -0.04, "spin–orbit": -0.01}, "dissociation_energy_of_ScCl2(NiPr2)⁺_into_these_in_ωB97M-V_eV": 10.61}, {"dissociative attachment": "e⁻ + ScCl2(NiPr2) → ScCl(NiPr2)⁻ (rearranged) + Cl", "eV": {"ωB97M-V": 4.58, "PBE0-D3(BJ)": 4.6, "r²SCAN-D4": 4.63, "B2GP-PLYP-D3(BJ)": 4.67}, "agreement": "They agree on its sign, and span 0.09 eV (2% of ωB97M-V's).", "of_which_eV": {"zero-point": -0.07, "spin–orbit": -0.04}, "dissociation_energy_of_ScCl2(NiPr2)⁻_into_these_in_ωB97M-V_eV": 5.59}, {"dissociative attachment": "e⁻ + ScCl2(NiPr2) → ScCl(NiPr2) + Cl⁻", "eV": {"ωB97M-V": 1.78, "PBE0-D3(BJ)": 1.8, "r²SCAN-D4": 1.8, "B2GP-PLYP-D3(BJ)": 1.97}, "agreement": "They agree on its sign, and span 0.19 eV (11% of ωB97M-V's).", "of_which_eV": {"zero-point": -0.04, "spin–orbit": 0.0}, "dissociation_energy_of_ScCl2(NiPr2)⁻_into_these_in_ωB97M-V_eV": 2.79}, {"ion pair": "e⁻ + ScCl2(NiPr2) → ScCl(NiPr2)⁺ (rearranged) + Cl⁻ + e⁻", "eV": {"ωB97M-V": 7.4, "PBE0-D3(BJ)": 7.37, "r²SCAN-D4": 7.35, "B2GP-PLYP-D3(BJ)": 7.49}, "agreement": "They agree on its sign, and span 0.14 eV (2% of ωB97M-V's).", "of_which_eV": {"zero-point": -0.03, "spin–orbit": 0.0}}]}, {"parts": [{"species": "ScCl2", "name": "scandium dichloride", "spins": {"ScCl2": "doublet", "ScCl2⁺": "singlet", "ScCl2⁻": "singlet"}, "in_ωB97M-V_eV": {"adiabatic ionisation energy": 7.17, "adiabatic electron affinity": 1.57}}, {"species": "NiPr2", "name": "diisopropylaminyl radical", "spins": {"NiPr2": "doublet", "NiPr2⁺": "singlet", "NiPr2⁻": "singlet"}, "in_ωB97M-V_eV": {"adiabatic ionisation energy, to NiPr2⁺ (rearranged)": 4.59, "adiabatic electron affinity": 0.74}, "notes": ["NiPr2⁺ has 1 stretched or broken C–H bond (1.97 Å) and 1 new N–H contact at a bonding distance (1.02 Å).", "In the search's def2-SVP, the lowest form with the neutral's bonds is a triplet 3.8 eV higher, which may not be a minimum."]}], "thresholds": [{"bond dissociation energy at 0 K": "ScCl2(NiPr2) → ScCl2 + NiPr2", "eV": {"ωB97M-V": 3.95, "PBE0-D3(BJ)": 4.01, "r²SCAN-D4": 3.92, "B2GP-PLYP-D3(BJ)": 4.28}, "agreement": "They agree on its sign, and span 0.36 eV (9% of ωB97M-V's).", "of_which_eV": {"zero-point": -0.08, "spin–orbit": 0.0}}, {"dissociative ionisation": "e⁻ + ScCl2(NiPr2) → ScCl2⁺ + NiPr2 + 2 e⁻", "eV": {"ωB97M-V": 11.12, "PBE0-D3(BJ)": 11.02, "r²SCAN-D4": 10.86, "B2GP-PLYP-D3(BJ)": 11.29}, "agreement": "They agree on its sign, and span 0.43 eV (4% of ωB97M-V's).", "of_which_eV": {"zero-point": -0.06, "spin–orbit": 0.0}, "dissociation_energy_of_ScCl2(NiPr2)⁺_into_these_in_ωB97M-V_eV": 3.37}, {"dissociative ionisation": "e⁻ + ScCl2(NiPr2) → ScCl2 + NiPr2⁺ (rearranged) + 2 e⁻", "eV": {"ωB97M-V": 8.54, "PBE0-D3(BJ)": 8.65, "r²SCAN-D4": 8.66, "B2GP-PLYP-D3(BJ)": 8.87}, "agreement": "They agree on its sign, and span 0.33 eV (4% of ωB97M-V's).", "of_which_eV": {"zero-point": 0.01, "spin–orbit": 0.0}, "dissociation_energy_of_ScCl2(NiPr2)⁺_into_these_in_ωB97M-V_eV": 0.8}, {"dissociative attachment": "e⁻ + ScCl2(NiPr2) → ScCl2⁻ + NiPr2", "eV": {"ωB97M-V": 2.38, "PBE0-D3(BJ)": 2.51, "r²SCAN-D4": 2.48, "B2GP-PLYP-D3(BJ)": 2.65}, "agreement": "They agree on its sign, and span 0.27 eV (11% of ωB97M-V's).", "of_which_eV": {"zero-point": -0.08, "spin–orbit": 0.0}, "dissociation_energy_of_ScCl2(NiPr2)⁻_into_these_in_ωB97M-V_eV": 3.39}, {"dissociative attachment": "e⁻ + ScCl2(NiPr2) → ScCl2 + NiPr2⁻", "eV": {"ωB97M-V": 3.21, "PBE0-D3(BJ)": 3.37, "r²SCAN-D4": 3.26, "B2GP-PLYP-D3(BJ)": 3.54}, "agreement": "They agree on its sign, and span 0.33 eV (10% of ωB97M-V's).", "of_which_eV": {"zero-point": -0.18, "spin–orbit": 0.0}, "dissociation_energy_of_ScCl2(NiPr2)⁻_into_these_in_ωB97M-V_eV": 4.22}, {"ion pair": "e⁻ + ScCl2(NiPr2) → ScCl2⁻ + NiPr2⁺ (rearranged) + e⁻", "eV": {"ωB97M-V": 6.97, "PBE0-D3(BJ)": 7.15, "r²SCAN-D4": 7.22, "B2GP-PLYP-D3(BJ)": 7.24}, "agreement": "They agree on its sign, and span 0.27 eV (4% of ωB97M-V's).", "of_which_eV": {"zero-point": 0.0, "spin–orbit": 0.0}}]}], "notes": ["In ωB97M-V the lowest dissociative ionisation here is e⁻ + ScCl2(NiPr2) → ScCl2 + NiPr2⁺ (rearranged) + 2 e⁻, at 8.54 eV. It's the lowest in the other methods too.", "Of the thresholds given, the lowest whose ion keeps its own bonds is e⁻ + ScCl2(NiPr2) → ScCl2⁺ + NiPr2 + 2 e⁻, at 11.12 eV.", "In ωB97M-V the lowest dissociative attachment here is e⁻ + ScCl2(NiPr2) → ScCl(NiPr2) + Cl⁻, at 1.78 eV. It's the lowest in the other methods too."]}, "structures": [{"species": "ScCl2(NiPr2)", "spin": "singlet", "in_ωB97X-D3(BJ)": {"parts": [{"part": "Sc", "count": 1, "Hirshfeld_charge_e": 0.51}, {"part": "Cl", "count": 2, "distances_Å": {"Sc–Cl": 2.324}, "Hirshfeld_charge_e": -0.3}, {"part": "NiPr2", "count": 1, "distances_Å": {"Sc–N": 1.936}, "Hirshfeld_charge_e": 0.09}], "angles_degrees": {"Cl–Sc–Cl": [125], "Cl–Sc–N": [117, 118]}, "zero_point_energy_eV": 5.376, "atoms_Å": "Sc 0.000 0.000 0.000; Cl 0.359 1.899 1.289; Cl 0.207 -0.103 -2.312; C 1.846 -1.885 0.911; C 0.528 -2.544 1.342; C 0.371 -3.936 0.729; N -0.509 -1.621 0.928; C -1.917 -1.851 1.186; C -2.643 -0.663 0.540; C -2.242 -1.963 2.676; H 1.884 -1.774 -0.192; H 2.730 -2.477 1.185; H 1.976 -0.898 1.400; H 0.545 -2.643 2.446; H -0.572 -4.405 1.050; H 1.196 -4.599 1.036; H 0.362 -3.868 -0.371; H -2.261 -2.773 0.678; H -2.346 0.288 1.028; H -3.736 -0.722 0.641; H -2.440 -0.615 -0.549; H -1.920 -1.051 3.205; H -1.726 -2.822 3.131; H -3.324 -2.101 2.836"}}, {"species": "ScCl2(NiPr2)⁺", "spin": "doublet", "⟨S²⟩_in_ωB97M-V": 0.75, "starts_relaxed": {"by the learned potential": 30, "by DFT": 3}, "in_ωB97X-D3(BJ)": {"parts": [{"part": "Sc", "count": 1, "Hirshfeld_charge_e": 0.63, "Hirshfeld_spin": 0.03}, {"part": "Cl", "count": 2, "distances_Å": {"Sc–Cl": 2.244}, "Hirshfeld_charge_e": -0.18, "Hirshfeld_spin": 0.01}, {"part": "NiPr2", "count": 1, "distances_Å": {"Sc–N": 2.138}, "Hirshfeld_charge_e": 0.74, "Hirshfeld_spin": 0.95}], "angles_degrees": {"Cl–Sc–Cl": [131], "Cl–Sc–N": [115]}, "zero_point_energy_eV": 5.349, "atoms_Å": "Sc 0.000 0.000 0.000; Cl 0.329 1.779 1.328; Cl 0.108 -0.199 -2.233; C 1.753 -1.997 0.961; C 0.458 -2.670 1.432; C 0.261 -4.085 0.873; N -0.600 -1.777 1.028; C -2.009 -1.976 1.255; C -2.694 -0.751 0.641; C -2.328 -2.181 2.742; H 1.781 -1.930 -0.146; H 2.652 -2.560 1.246; H 1.880 -0.997 1.427; H 0.442 -2.719 2.539; H -0.650 -4.552 1.272; H 1.117 -4.710 1.165; H 0.204 -4.066 -0.226; H -2.303 -2.889 0.700; H -2.402 0.173 1.180; H -3.790 -0.802 0.703; H -2.468 -0.666 -0.443; H -1.984 -1.321 3.336; H -1.863 -3.097 3.132; H -3.417 -2.275 2.866"}}, {"species": "ScCl2(NiPr2)⁻", "spin": "doublet", "⟨S²⟩_in_ωB97M-V": 0.75, "starts_relaxed": {"by the learned potential": 30, "by DFT": 3}, "in_ωB97X-D3(BJ)": {"parts": [{"part": "Sc", "count": 1, "Hirshfeld_charge_e": 0.22, "Hirshfeld_spin": 0.89}, {"part": "Cl", "count": 2, "distances_Å": {"Sc–Cl": 2.427}, "Hirshfeld_charge_e": -0.4, "Hirshfeld_spin": 0.02}, {"part": "NiPr2", "count": 1, "distances_Å": {"Sc–N": 2.077}, "Hirshfeld_charge_e": -0.42, "Hirshfeld_spin": 0.07}], "angles_degrees": {"Cl–Sc–Cl": [123], "Cl–Sc–N": [118, 120]}, "zero_point_energy_eV": 5.337, "atoms_Å": "Sc 0.000 0.000 0.000; Cl -1.072 1.934 1.001; Cl 1.695 0.193 -1.724; C 1.840 -2.544 0.961; C 0.420 -3.023 0.645; C 0.405 -3.803 -0.682; N -0.520 -1.911 0.626; C -1.862 -2.312 1.016; C -2.911 -1.368 0.423; C -2.020 -2.378 2.546; H 2.199 -1.837 0.194; H 2.551 -3.389 0.985; H 1.865 -2.034 1.937; H 0.139 -3.738 1.449; H -0.619 -4.125 -0.932; H 1.049 -4.701 -0.644; H 0.762 -3.149 -1.495; H -2.084 -3.328 0.617; H -2.758 -0.335 0.780; H -3.932 -1.669 0.716; H -2.849 -1.361 -0.677; H -1.898 -1.368 2.971; H -1.251 -3.027 2.993; H -3.011 -2.769 2.843"}}], "run_times": ["ωB97X-D3(BJ) relaxations of a neutral species, with its vibrations, and its single points in four functionals and with spin–orbit coupling, and its ions at that structure, its Hartree–Fock orbitals and its dipole in small fields, in PySCF (24 atoms): 1,443 s on 16 vCPUs (AMD EPYC).", "search over the ions' shapes, conformers and spins, with the learned potential OrbMol-v2, 4 runs (3 to 24 atoms): 20 to 314 s each on 4 vCPUs (AMD EPYC).", "ωB97X-D3(BJ) relaxations of a cation, with its vibrations, and its single points in four functionals and with spin–orbit coupling, in PySCF (24 atoms): 1,880 s on 16 vCPUs (Intel Xeon).", "ωB97X-D3(BJ) relaxations of an anion, with its vibrations, and its single points in four functionals and with spin–orbit coupling, in PySCF (24 atoms): 2,900 s on 16 vCPUs (Intel Xeon).", "search over shapes, conformers and spins, with the learned potential OrbMol-v2 (23 atoms): 67 s on 4 vCPUs (AMD EPYC).", "ωB97X-D3(BJ) relaxations of a neutral species, with its vibrations, and its single points in four functionals and with spin–orbit coupling, and its ions at that structure, its Hartree–Fock orbitals and its dipole in small fields, in PySCF, 2 runs (21 to 23 atoms): 1,342 to 4,353 s each on 8 vCPUs (AMD EPYC).", "ωB97X-D3(BJ) relaxations of a cation, with its vibrations, and its single points in four functionals and with spin–orbit coupling, in PySCF, 3 runs (21 to 23 atoms): 671 to 2,109 s each on 8 vCPUs (AMD EPYC, Intel Xeon).", "ωB97X-D3(BJ) relaxations of an anion, with its vibrations, and its single points in four functionals and with spin–orbit coupling, in PySCF, 2 runs (21 to 23 atoms): 511 to 5,065 s each on 8 vCPUs (AMD EPYC).", "ωB97X-D3(BJ) relaxations of a neutral species, with its vibrations, and its single points in four functionals and with spin–orbit coupling, and its ions at that structure, its Hartree–Fock orbitals and its dipole in small fields, in PySCF, 2 runs (1 to 3 atoms): 20 to 488 s each on 4 vCPUs (AMD EPYC).", "ωB97X-D3(BJ) relaxations of a cation, with its vibrations, and its single points in four functionals and with spin–orbit coupling, in PySCF, 2 runs (1 to 3 atoms): 14 to 175 s each on 4 vCPUs (AMD EPYC).", "ωB97X-D3(BJ) relaxations of an anion, with its vibrations, and its single points in four functionals and with spin–orbit coupling, in PySCF, 2 runs (1 to 3 atoms): 13 to 475 s each on 4 vCPUs (AMD EPYC)."]}